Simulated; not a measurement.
{"formula": "AgCoO2", "space_group": "P6_3/mmc", "property": "refractive index and optical absorption", "method": {"name": "r²SCAN+U by independent particles, moved to HSE06's gap, without excitons, local fields, phonons or spin–orbit coupling", "program": "dft"}, "notes": ["The onsets share the error of HSE06's gap. In our tests on eight compounds of Cr, Fe, Co or Ni without moments, HSE06's gap was always wider than the measured one, by 0.5 to 2.3 eV, about as much as it lay above plain r²SCAN's.", "Coordinates of k are in the reciprocal axes of the conventional cell.", "The remaining notes are on the crystal's structure and ground state.", "r²SCAN+U puts Cu's and Ag's filled d levels too high, so such a compound's gap is typically 0.8 to 1.5 eV too narrow, and can close."], "caution": "Some of these results are doubtful; see the notes after them.", "values": {"refractive_index_at_long_wavelengths": 2.67, "electronic_permittivity": 7.14, "refractive_index_at_589_nm": 2.86, "refractive_index_at_589_nm_by_polarisation": {"across c": 2.91, "along c": 2.76}, "birefringence_at_long_wavelengths": 0.126, "birefringence_at_589_nm": 0.149, "abbe_number": 11, "onset_of_direct_absorption_at_1_per_μm_eV": 3.52, "onset_above_band_gap_eV": 0.78, "onset_of_direct_absorption_at_10_per_μm_eV": 3.65, "direct_absorption_at_589_nm_per_μm": 0, "efficiency_of_an_ideal_solar_cell_0.5_μm_thick_by_direct_absorption_percent": 0.9}, "structure": {"cell": {"a": 2.867, "c": 24.508}, "sites": [["Ag", "2a", 0, 0, 0], ["Ag", "2c", "1/3", "2/3", 0.25], ["Co", "4f", "1/3", "2/3", 0.625], ["O", "4e", 0, 0, 0.0858], ["O", "4f", "1/3", "2/3", 0.1642]], "relaxed_in": "r²SCAN+U (U = 2.3 eV on Co)", "starting_structure": "a calculated one from the Materials Project"}, "ground_state": {"method": "r²SCAN+U", "program": "dft", "energy_above_hull_meV_per_atom": 0, "magnetic_order": "none"}, "notes_on_the_results": {"notes": ["The shift to HSE06's gap, of 1.13 eV, is probably set by d or f levels. It would then be false for the other transitions, and this spectrum far from the real one.", "Every transition is moved up by 1.13 eV, which makes the least direct gap 3.52 eV, as in HSE06. The band gap in HSE06 is 2.74 eV, and without phonons nothing is absorbed between the two.", "The transition across r²SCAN+U's least direct gap, at a point near k = (0.28, 0, 0), is weak: its Kane energy 2|p|²/m is 0.62 eV, as a mean over polarisations (0.00 across c and 1.9 along c). The first transition at that point whose mean Kane energy is 1 eV or more lies 1.23 eV higher.", "Some polarisation reaches 1 per μm at 3.52 eV, and at 3.63 eV all of them do, a spread of 0.11 eV. By axis, it is first reached at 3.63 eV across c and 3.52 eV along c.", "Up to 11 eV, the mean ε₂, smoothed by 0.1 eV, has peaks of 14 at 4.1 eV and 11 at 5.9 eV.", "Sunlight (AM1.5G) offers 3.6 mA/cm² above the band gap of 2.74 eV, of which a film 500 nm thick on a mirror, with no reflection at its front, absorbs 0.4 by direct transitions. With only the radiative loss of a perfect absorber with that gap, a film's efficiency would be 0.9%. With so indirect a gap a real film also absorbs with a phonon's help, as silicon does, and could be far more efficient.", "If this gap lies between the filled and the empty d levels of Co, HSE06 may overstate it, since in pyrite it sets such levels over 1 eV farther apart than GW does (Zhang and Jiang, 2021, Front. Chem. 9, 747972). The onsets would then be too high, and the index too low."], "on_the_method": {"known_error": "In our test on pyrite, in which so large a shift was set by d levels, this method put the edge of absorption over 1 eV too high."}}, "run_times": {"this_property": ["HSE06 single point with band energies (16 atoms, 64 k-points, bands at 7 k-points): 17 s on 16 vCPUs (AMD EPYC).", "r²SCAN+U single point with independent-particle optics (16 atoms, 338 k-points, 158 bands, k·p interpolation between the k-points): 86 s on 4 vCPUs (AMD EPYC).", "r²SCAN+U single point with independent-particle optics (16 atoms, 338 k-points, 1 k-point for the optics, 42 empty bands): 39 s on 4 vCPUs (AMD EPYC).", "Together these used 13 vCPU-minutes."]}}